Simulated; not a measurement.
{"formula": "Ni2PtCu2Ga2", "space_group": "C2/m", "property": "relaxed structure and formation energy", "method": {"name": "r²SCAN", "program": "dft", "known_error": "On alloys and other crystals with few anions or none in our tests, it missed measured formation enthalpies by 0.05 eV per atom and volumes by 1.5% on average. Its competing phases and elements may have used any of our builds. Put on one zero, their energies agreed within 0.13 meV per atom in nine of ten, but about one magnetic run in fifty ended in another state."}, "notes": ["A learned potential took the relaxation's first steps, and DFT finished it. No distortion of lower symmetry was looked for, except any that an order of spins or orbitals brings, so the crystal may be unstable against one.", "The values with spin–orbit coupling rest on a further run, with no atom moved. All the others leave it out.", "The hull is built from a list of measured and predicted phases of these elements, in the same method. Most of those were relaxed by a learned potential and then loosely by DFT, which in a few left the potential's cell as it was.", "In our tests the cohesive energies of 22 transition metals missed by 0.4 eV per atom on average, and a compound carries its elements' errors in proportion.", "The states at the Fermi level are averaged over about 0.1 eV.", "Our list of phases has no other structure of this formula, so none was compared."], "values": {"formation_energy_eV_per_atom": -0.279, "energy_above_hull_meV_per_atom": 75, "cohesive_energy_eV_per_atom": 4.34, "band_gap_eV": 0.0, "states_at_fermi_level_per_eV_per_atom": 0.46, "unenhanced_sommerfeld_coefficient_mJ_per_K2_per_mol_of_atoms": 1.08, "density_g_per_cm3": 10.99, "volume_Å3_per_atom": 12.5, "magnetic_order": "none", "formation_energy_with_spin_orbit_eV_per_atom": -0.27, "band_gap_with_spin_orbit_eV": 0.0, "states_at_fermi_level_with_spin_orbit_per_eV_per_atom": 0.47, "dimensions_of_bonding": 3, "is_polar": false, "nearest_neighbours_Å": {"Ni–Ga": 2.44, "Cu–Ga": 2.49, "Pt–Ga": 2.65}, "neighbours": {"Ni": "3 Ga (1 at 2.44 and 2 at 2.48 Å), 3 Ni (1 at 2.47 and 2 at 2.59 Å), 5 Cu (2 at 2.52, 1 at 2.53 and 2 at 2.54 Å) and 1 Pt at 2.72 Å [cuboctahedron]", "Pt": "6 Ga (4 at 2.65 and 2 at 2.68 Å), 4 Cu at 2.70 Å and 2 Ni at 2.72 Å [cuboctahedron]", "Cu": "4 Ga (1 at 2.49, 2 at 2.53 and 1 at 3.05 Å), 1 Cu at 2.51 Å, 5 Ni (2 at 2.52, 1 at 2.53 and 2 at 2.54 Å) and 2 Pt at 2.70 Å", "Ga": "3 Ni (1 at 2.44 and 2 at 2.48 Å), 4 Cu (1 at 2.49, 2 at 2.53 and 1 at 3.05 Å), 3 Pt (2 at 2.65 and 1 at 2.68 Å) and 2 Ga at 3.02 Å"}, "shortest_distances_of_other_pairs_Å": {"Pt–Pt": 3.64}, "lowest_mixture_of_other_formulas": [{"formula": "Ni13Ga9", "space_group": "C2/m", "share_of_atoms": 0.483, "formation_energy_eV_per_atom": -0.376, "structure_is_from": "the Materials Project"}, {"formula": "Pt2Cu5Ga", "space_group": "Pbam", "share_of_atoms": 0.44, "formation_energy_eV_per_atom": -0.285, "structure_is_from": "Alexandria"}, {"formula": "PtGa", "space_group": "P6_3/mmc", "share_of_atoms": 0.066, "formation_energy_eV_per_atom": -0.708, "structure_is_from": "Alexandria"}, {"formula": "Cu", "share_of_atoms": 0.011}], "energy_above_that_mixture_meV_per_atom": 75}, "structure": {"cell": {"a": 7.997, "b": 3.636, "c": 6.074, "beta": 97.61}, "sites": [["Ni", "4i", 0.1396, 0, 0.4339], ["Pt", "2a", 0, 0, 0], ["Cu", "4i", 0.4278, 0, 0.3034], ["Ga", "4i", 0.2852, 0, 0.8127]], "relaxed_in": "r²SCAN", "before_relaxation": {"source": "a calculated one from the Alexandria database", "space_group": "C2/m", "cell": {"a": 8.108, "b": 3.686, "c": 6.132, "beta": 98.07}, "sites": [["Ni", "4i", 0.1392, 0, 0.4338], ["Pt", "2a", 0, 0, 0], ["Cu", "4i", 0.4269, 0, 0.3022], ["Ga", "4i", 0.2859, 0, 0.8146]]}}, "notes_on_the_results": {"notes": ["The formation energy is relative to ferromagnetic fcc Ni, fcc Pt, fcc Cu and α-Ga.", "No lower state came from starting with parallel or opposed spins."]}, "run_times": {"relaxation_and_ground_state": ["The learned potential PET-OMat, first guess at the structure, which DFT may not use (7 atoms): 9 s on 4 vCPUs (Intel Xeon).", "r²SCAN single point, 9 runs (7 atoms): from 11 s (400 k-points, light settings) to 35 s (400 k-points, spin-polarised, light settings) on 4 vCPUs (AMD EPYC), summing to 2.8 min.", "r²SCAN single point, 5 runs: from 11 s (7 atoms, 1,080 k-points) to 23 s (14 atoms, 200 k-points, spin-polarised, light settings) on 16 vCPUs (AMD EPYC), summing to 83 s.", "r²SCAN relaxation, 2 runs (7 atoms): 12 s (400 k-points, 6 steps) and 18 s (1,080 k-points, 5 steps) on 16 vCPUs (AMD EPYC).", "r²SCAN single point with band energies (7 atoms, 576 k-points, bands at 710 k-points): 13 s on 16 vCPUs (AMD EPYC).", "r²SCAN single point with density of states (7 atoms, 225 k-points, 1,800-point k-mesh for the density of states): 12 s on 16 vCPUs (AMD EPYC).", "r²SCAN+SOC single point with density of states (7 atoms, 225 k-points, 1,800-point k-mesh for the density of states): 36 s on 16 vCPUs (AMD EPYC).", "Together these used 58 vCPU-minutes."]}}